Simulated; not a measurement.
{"material": "amorphous Si₄₀H₃₀N₃₀ at 1.985 g/cm³", "family": "covalent amorphous films", "design": {"base": "Si", "second": "H", "second_percent": 30, "third": "N", "third_percent": 30, "fourth": null, "fourth_percent": 0, "packing": 79}, "nominal_atomic_percent": {"H": 30.0, "N": 30.0, "Si": 40.0}, "method": "One cell of this glass, which learned potentials quenched from the melt and DFT then relaxed. One cell's values scatter about the glass's. Springs hindered gas molecules from forming while it was hot, and where there is Si they also hinder any O from bonding to C or H. The density is an input. So fast a quench leaves far more dangling bonds than a real film has, and the composition may really crystallise or unmix. VASP then calculated the cells in r²SCAN+rVV10 at one k-point, without spin. A cell counts as relaxed if no force is over 0.15 eV/Å. A learned potential proposes how the ions follow a strain or a field, and directions in which it slides are pinned. That can leave one cell's modulus a fifth too high. The moduli are Voigt's averages, an upper bound. Neighbours are counted within 0.4 Å of the sum of their covalent radii but not across four-membered rings, and their means are over the atoms other than hydrogen. The mean bond length averages each kind of bond's median, and leaves out bonds to hydrogen. The formation energy is from the elements' crystals and molecules, whose runs had their own cutoff and k-meshes, with no correction. The electrons' responses are plain r²SCAN's. The spectrum is of independent electrons on a finer mesh, with the empty bands raised by HSE06's shift. The index is at 633 nm, from ε∞ in a finite field, with that spectrum's dispersion. A defect's absorption can pull a cell's index below √ε∞.", "check_against_measurements": {"summary": "Against measurements on deposited films, at their measured densities, this method's mean error, and its root-mean-square error in a change, were: Young's modulus 15% high and 31% (9 cases, and 4 with no value); index 31% high and 76% (10 cases, and 7 with no value); dielectric constant κ 4% low and 23% (13 cases, and 1 with no value). Over amorphous materials of all sorts, they were 1% high and 2% for 50 bond lengths, and 1% high and 13% for 53 coordination numbers. The index did no better than predicting no change. No formation energy or thermal conductivity was compared.", "properties": {"Young's modulus": {"bar": "missed, with an error in a change of 31%, against a bar of 22% and 143% for predicting no change", "least_change_taken_as_resolved": "37%"}, "dielectric constant κ": {"bar": "missed, with an error in a change of 23%, against a bar of 15% and 40% for predicting no change", "least_change_taken_as_resolved": "27%"}, "mean bond length": {"bar": "missed, with an error in a change of 2.7% among films, against a bar of 2% and 22% for predicting no change", "least_change_taken_as_resolved": "4%"}, "mean coordination number": {"bar": "missed, with an error in a change of 13% (15% among films), against a bar of 10% and 69% for predicting no change", "least_change_taken_as_resolved": "17%"}}, "failed": {"refractive index": "an error in a change of 76%, against a bar of 3.5% and 18% for predicting no change"}}, "atoms_in_the_cell": {"H": 38, "N": 38, "Si": 51}, "density_g_per_cm3": 1.985, "youngs_modulus_gpa": 68.287, "mean_coordination": 3.539, "mean_bond_length_angstrom": 1.895, "formation_energy_ev_per_atom": -0.497, "pressure_gpa": -1.13, "static_dielectric_constant": 6.764, "refractive_index": 2.367, "bulk_modulus_gpa": 46.127, "shear_modulus_gpa": 27.243, "electronic_dielectric_constant": 4.562, "hse06_gap_between_levels_at_gamma_ev": 1.685, "failures": [], "structure_from_the_learned_potential": {"cubic_cell_side_angstrom": 11.877, "positions_angstrom": {"H": [[7.857, 4.86, 3.187], [3.477, 4.37, 4.686], [2.879, 11.534, 5.828], [1.949, 2.058, 6.894], [9.925, 4.588, 1.621], [11.34, 1.122, 5.898], [7.82, 9.037, 5.81], [3.721, 9.012, 5.319], [7.737, 4.739, 9.812], [11.629, 8.911, 0.948], [8.693, 9.12, 8.538], [0.882, 5.767, 5.024], [8.505, 1.067, 7.876], [7.487, 3.026, 4.538], [2.832, 7.469, 0.841], [6.052, 2.392, 7.963], [0.023, 11.437, 3.984], [7.078, 11.264, 6.499], [2.672, 6.824, 3.042], [9.203, 10.463, 6.579], [3.319, 0.525, 3.143], [3.677, 4.328, 2.086], [5.952, 7.821, 4.851], [2.858, 10.956, 1.893], [5.329, 5.645, 3.994], [10.695, 3.728, 3.841], [0.956, 5.203, 10.27], [0.924, 6.083, 1.239], [6.959, 10.615, 9.385], [3.906, 1.662, 5.097], [1.24, 11.106, 1.74], [10.106, 7.604, 5.438], [1.721, 9.311, 2.996], [10.68, 0.908, 9.962], [0.468, 3.13, 6.935], [11.143, 1.026, 1.281], [11.769, 3.313, 1.34], [9.951, 9.916, 3.106]], "N": [[6.564, 7.625, 1.275], [1.479, 9.227, 3.983], [2.057, 10.632, 1.367], [5.554, 0.959, 10.146], [10.693, 6.298, 3.354], [10.53, 0.754, 6.378], [10.075, 8.866, 10.716], [0.143, 5.283, 5.522], [4.787, 0.267, 0.927], [4.845, 7.337, 11.019], [0.867, 7.792, 10.658], [10.615, 9.284, 3.555], [6.887, 4.731, 6.535], [11.092, 4.882, 8.101], [2.952, 6.881, 4.011], [1.708, 7.743, 6.402], [5.861, 6.233, 8.63], [7.677, 7.09, 10.639], [0.544, 10.55, 10.933], [11.025, 7.902, 8.054], [8.687, 6.349, 8.029], [4.249, 2.813, 11.8], [2.759, 0.419, 10.924], [4.277, 6.323, 6.327], [9.293, 7.017, 1.035], [2.13, 5.081, 7.53], [10.365, 6.236, 10.326], [3.83, 4.889, 9.867], [11.767, 9.948, 6.137], [8.299, 7.682, 3.592], [6.054, 5.021, 11.79], [7.429, 5.292, 2.374], [9.16, 4.934, 5.465], [3.169, 7.383, 8.795], [10.804, 10.671, 8.571], [1.415, 9.516, 8.504], [0.044, 6.012, 0.743], [3.058, 9.411, 10.893]], "Si": [[8.129, 5.999, 6.39], [2.502, 8.274, 4.929], [5.532, 9.028, 1.587], [9.317, 7.342, 11.207], [10.634, 5.025, 4.553], [8.542, 2.665, 0.372], [7.462, 6.233, 9.188], [6.179, 11.102, 0.782], [10.502, 5.928, 1.677], [2.149, 8.493, 9.684], [10.389, 3.37, 8.712], [7.892, 6.946, 2.114], [3.502, 4.162, 8.239], [9.428, 1.934, 7.099], [4.041, 5.748, 4.695], [4.397, 6.514, 9.605], [6.695, 11.563, 10.476], [4.562, 3.213, 1.624], [8.063, 3.586, 5.802], [10.371, 6.361, 8.563], [9.985, 7.761, 3.968], [4.993, 3.989, 10.77], [4.292, 1.119, 11.371], [3.023, 1.874, 7.907], [0.521, 8.722, 7.236], [1.733, 0.953, 9.575], [0.541, 4.593, 7.033], [6.52, 0.82, 3.582], [0.542, 10.856, 9.207], [5.366, 5.23, 7.233], [7.408, 7.813, 5.094], [0.038, 10.017, 4.41], [6.748, 4.127, 1.295], [2.779, 6.677, 7.246], [8.371, 3.276, 9.977], [3.986, 0.6, 6.145], [4.52, 1.085, 2.471], [11.699, 9.037, 11.369], [3.819, 8.342, 0.134], [6.348, 10.216, 3.477], [6.296, 6.758, 11.688], [11.593, 2.06, 10.229], [10.928, 2.339, 0.608], [8.412, 0.339, 0.035], [6.026, 11.464, 5.477], [8.093, 11.465, 2.359], [10.089, 9.142, 8.986], [6.204, 2.444, 9.448], [0.155, 6.243, 10.918], [10.55, 10.974, 6.869], [2.166, 10.773, 11.535]]}}, "structure_relaxed_by_dft": {"cubic_cell_side_angstrom": 11.877, "positions_angstrom": {"H": [[7.834, 4.789, 3.178], [3.371, 4.467, 4.667], [2.787, 11.653, 5.792], [1.895, 2.077, 6.909], [9.935, 4.54, 1.542], [11.35, 1.126, 5.922], [7.849, 9.064, 5.794], [3.733, 9.117, 5.461], [7.761, 4.76, 9.814], [11.626, 8.926, 1.004], [8.669, 9.13, 8.576], [0.856, 5.746, 5.001], [8.522, 1.051, 7.912], [7.43, 2.998, 4.6], [2.83, 7.503, 0.877], [6.057, 2.431, 7.895], [11.815, 11.436, 3.978], [6.921, 11.217, 6.52], [2.718, 6.959, 3.076], [9.16, 10.486, 6.633], [3.418, 0.493, 3.09], [3.738, 4.248, 2.112], [5.939, 7.803, 4.906], [2.91, 10.978, 1.905], [5.363, 5.625, 4.052], [10.632, 3.644, 3.867], [0.949, 5.198, 10.256], [0.887, 6.261, 1.257], [6.804, 10.608, 9.214], [3.843, 1.8, 5.107], [1.287, 11.132, 1.757], [10.088, 7.524, 5.459], [1.751, 9.382, 3.036], [10.63, 0.936, 10.017], [0.47, 3.116, 6.969], [11.142, 0.966, 1.253], [11.742, 3.271, 1.399], [9.996, 9.818, 3.04]], "N": [[6.531, 7.569, 1.301], [1.507, 9.308, 4.026], [2.104, 10.655, 1.379], [5.557, 1.012, 10.074], [10.662, 6.223, 3.348], [10.53, 0.771, 6.405], [10.089, 8.851, 10.744], [0.128, 5.253, 5.509], [4.909, 0.244, 0.85], [4.827, 7.311, 11.041], [0.861, 7.802, 10.672], [10.62, 9.215, 3.592], [6.879, 4.75, 6.564], [11.081, 4.89, 8.097], [3.063, 7.028, 4.027], [1.695, 7.766, 6.405], [5.846, 6.257, 8.641], [7.668, 7.096, 10.651], [0.56, 10.551, 10.959], [11.017, 7.915, 8.082], [8.68, 6.361, 8.034], [4.272, 2.8, 11.78], [2.779, 0.421, 10.909], [4.262, 6.34, 6.355], [9.269, 6.989, 1.044], [2.113, 5.095, 7.539], [10.355, 6.233, 10.339], [3.815, 4.894, 9.848], [11.737, 9.963, 6.157], [8.286, 7.61, 3.612], [6.057, 4.992, 11.763], [7.456, 5.214, 2.335], [9.147, 4.913, 5.498], [3.145, 7.392, 8.81], [10.799, 10.688, 8.598], [1.395, 9.532, 8.523], [0.035, 6.053, 0.748], [3.06, 9.408, 10.91]], "Si": [[8.13, 6.022, 6.386], [2.547, 8.375, 4.977], [5.6, 9.058, 1.551], [9.306, 7.338, 11.228], [10.608, 4.961, 4.557], [8.535, 2.53, 0.327], [7.451, 6.262, 9.188], [6.295, 11.049, 0.607], [10.485, 5.889, 1.663], [2.14, 8.512, 9.701], [10.393, 3.373, 8.718], [7.87, 6.892, 2.124], [3.466, 4.153, 8.239], [9.422, 1.94, 7.124], [4.045, 5.8, 4.704], [4.379, 6.527, 9.616], [6.77, 11.622, 10.296], [4.605, 3.132, 1.615], [8.036, 3.576, 5.843], [10.36, 6.368, 8.573], [9.978, 7.693, 3.978], [4.982, 3.985, 10.744], [4.337, 1.11, 11.333], [3.005, 1.869, 7.883], [0.502, 8.74, 7.25], [1.733, 0.987, 9.596], [0.536, 4.586, 7.029], [6.684, 0.795, 3.539], [0.537, 10.877, 9.237], [5.358, 5.248, 7.252], [7.401, 7.841, 5.097], [0.013, 10.023, 4.424], [6.766, 4.057, 1.241], [2.759, 6.698, 7.254], [8.356, 3.254, 9.973], [3.953, 0.664, 6.075], [4.669, 0.979, 2.44], [11.706, 9.046, 11.418], [3.839, 8.35, 0.159], [6.298, 10.234, 3.476], [6.283, 6.728, 11.697], [11.587, 2.08, 10.267], [10.903, 2.308, 0.644], [8.612, 0.164, 11.681], [5.951, 11.474, 5.419], [8.159, 11.3, 2.28], [10.071, 9.163, 9.018], [6.194, 2.485, 9.378], [0.159, 6.246, 10.92], [10.52, 10.99, 6.895], [2.191, 10.785, 11.546]]}}, "run_times": ["melt and quenches on learned NEPs in LAMMPS, and an anneal on PET-MAD-S 1.6, 6 runs (126 to 127 atoms): 2,890 to 9,506 s each on 4 vCPUs (AMD EPYC, Intel Xeon).", "r²SCAN+rVV10 relaxation in VASP, 6 runs (126 to 127 atoms): 734 to 2,472 s each on 16 vCPUs (AMD EPYC).", "r²SCAN response to a field in VASP, with no result, 2 runs: 153 to 175 s each on 16 vCPUs (AMD EPYC).", "r²SCAN+rVV10 elastic constants in VASP, 5 runs (126 to 127 atoms): 1,283 to 2,398 s each on 16 vCPUs (AMD EPYC).", "HSE06 levels in VASP, 4 runs (126 to 127 atoms): 137 to 212 s each on 16 vCPUs (AMD EPYC).", "r²SCAN optical spectrum in VASP, 4 runs (126 to 127 atoms): 814 to 1,282 s each on 16 vCPUs (AMD EPYC).", "r²SCAN response to a field in VASP, 2 runs (126 to 127 atoms): 1,982 to 3,988 s each on 16 vCPUs (AMD EPYC).", "r²SCAN+rVV10 force constants in VASP, 2 runs (126 to 127 atoms): 1,056 to 1,130 s each on 16 vCPUs (AMD EPYC).", "r²SCAN response to a field in VASP (again, by damped steps, as the Born charges had missed their sum rule) (127 atoms): 2,128 s on 16 vCPUs (AMD EPYC).", "r²SCAN+rVV10 elastic constants in VASP, with no result: 1,881 s on 16 vCPUs (AMD EPYC)."]}